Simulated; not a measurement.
{"property": "core-level binding energies and their shifts (XPS)", "surface": "bare Al(111)", "species": "What this step leaves on the surface.", "step": "Dissociative adsorption, on bare Al(111): Ni(CO)₄ dissociates at its bond to CO", "equation": "Ni(CO)₄ → Ni(CO)₃* + CO*", "notation": "A star marks what is bound to the surface. CO is carbonyl.", "molecules": ["Ni(CO)₄, tetracarbonylnickel"], "structure_from": "r²SCAN+rVV10 in our DFT code relaxed it, after a search with a learned potential. In that functional the step's energy is -0.90 eV, where a negative one is downhill. That doesn't show that the step occurs, and the product may have lower forms.", "series": ["Core levels after a step on several surfaces: Ni(CO)₄ dissociates at its bond to CO, changing the surface"], "slab": "The slab was cut from the bulk crystal, with 4 atomic layers. The lowest 2 are held at the bulk's places. Here its cell has 64 Al, Ni, 4 C and 4 O in all, on 1.10 nm², which makes 0.91 of the added species per nm².", "definition": "A binding energy is the energy that takes one electron out of that atom's core shell, with the other electrons relaxed and the nuclei held, as in the main line of an X-ray photoelectron spectrum (XPS). It counts from the Fermi level. For a shift from a gas, the clean face's work function is added. A shift is this line less the other, so that a positive one is a higher binding energy. Its initial-state part is the change in the depth of the shell's Kohn–Sham level without a hole, and its final-state part is the rest, which is negative where the hole is better screened. Satellites, multiplets and vibrations are left out.", "method": "Plane-wave PAW DFT in VASP 6.6.1, in r²SCAN, RPBE and PBEsol, all on that one structure, with a cutoff of 450 eV, real-space projectors, Gaussian smearing of 0.15 eV, a Γ-centred 3×3 mesh, and the Coulomb kernel cut off across the vacuum. The PAW files are Al_GW, Ni, C and O. Each energy is the difference of two self-consistent total energies, with and without the hole (ΔSCF). The hole is spherical and has no spin, and the rest of the core is frozen. The runs have no spin. The electron goes to the Fermi level. Our own classical correction, for a charge and its mirror image with the calculated dipole, takes out the repulsion of the hole's periodic images. Charges are Bader's, from critic2, and count the hole's own. They're only a rough guide to a shift, since a hole makes its atom's basin swell, and the border between two atoms of one element moves easily. So a species' gain of Bader electrons overstates what the hole draws from the slab, most of all where its atom is bonded to the surface. A bond here is a distance within about 0.4 Å of the sum of two covalent radii.", "scale": "The calculation gives only differences, so each functional is made to match one measured line of each element, which no shift depends on: Ni 2p3/2 at 852.8 eV from the Fermi level in NiAl (as given by Hsu et al., 1988); C 1s at 290.84 eV in CH4 gas (as given by Wang and Chong, 2025); O 1s at 539.9 eV in H2O gas (as given by Ozaki et al., 2016); Al 2p3/2 at 72.7 eV from the Fermi level in aluminium (as given by Preobrajenski et al., 2021).", "known_errors": "Our lab check was on faces of metals, clean and with atoms or small molecules. r²SCAN missed 19 measured shifts of the substrate's own top atoms by 0.07 eV on average, or 20% of their mean size (RPBE by 0.06 eV and PBEsol by 0.06 eV), and by 0.1 at most, and had the right sign in 15 of the 15 of 0.2 eV or more. It missed 34 binding energies by 0.20 eV on average, or 0.05% (RPBE by 0.26 eV and PBEsol by 0.27 eV), and by 0.7 at most. In a change of those from one species or surface to another it missed by 0.29 eV, or 23% of the changes' mean size. That met our own marks. It had no case like this one, with such a species on this sort of substrate, so these values' errors may be larger. A transition metal's own line in a compound is less sure: r²SCAN missed 6 measured shifts of Ti, Cr, Fe and Co between gases by 0.45 eV on average, or 18% (HSE06 by 0.30 eV). The scale of Ni is set in a metallic crystal, and carries over to other materials less well. On such scales r²SCAN's binding energies of gases were off from measurements by -0.1 to +0.1 eV for Sn, -1.2 to -0.3 eV for Ti, -1.1 to -0.3 eV for Cr, +0.3 to +0.4 eV for Fe and +0.2 to +0.9 eV for Co (at most 0.3%), and no other element was tested. A distance between such a line and another element's has that error too, and shifts between like compounds should be surer. On the molecules by which we chose the PAW files, r²SCAN's shifts differed on average from those of all-electron PySCF, whose whole core relaxes, by 0.08 eV for Ni (8%; 3 molecules; 0.23 eV in the final-state part alone), 0.05 eV for C (1%; 10 molecules; 0.03 eV in the final-state part alone), 0.03 eV for O (2%; 8 molecules; 0.05 eV in the final-state part alone) and 0.15 eV for Al (6%; 6 molecules; 0.09 eV in the final-state part alone). In tests on Al, Cu or Ru, a line moved by 0.02 eV on average and 0.07 at most with the holes twice as far apart, at the same coverage (6 holes, in PBEsol); by 0.01 eV on average and 0.02 at most with a finer k-mesh (6 holes, in PBEsol); by 0.04 eV on average and 0.14 at most with a cutoff of 600 eV and exact projectors (6 holes, in r²SCAN). At the top of a tall species the holes' distance moved one by 0.11 eV. No thicker slab of a metal was tested. No shift of a surface species from a free molecule was checked against measurements, and such a one also has the error of the face's vacuum level. The lines are for this coverage, and include the field of the species in the other cells. In three PBEsol tests outside metals, a quarter of the coverage moved a line by 0.14 to 0.37 eV, or 14 to 27% of the species' change to the vacuum level. A line also depends on its structure: bonds 0.02 Å shorter moved one molecule's Hf 4f by 0.22 eV.", "substrate": {"about": "Its own lines are of a hole in a supercell of 64 atoms of the bulk crystal, at the slab's calculated lattice. The scales' crystals have lattices of their own, so even a pure metal's line can differ a little from the one that sets its scale.", "binding_energy_eV": {"Al 2p3/2": {"r²SCAN": 72.65, "RPBE": 72.64, "PBEsol": 72.64}}, "clean_face's_work_function_eV": {"r²SCAN": 4.07, "RPBE": 3.97, "PBEsol": 4.1}, "work_function_with_the_species_in_r²SCAN_eV": 4.43}, "lines": [{"line": "Ni 2p3/2", "atom": "Ni1", "which_is": "Ni in C3NiO3, bonded to 3 C, and to 3 Al of the surface", "atoms_like_it_with_itself": 1, "bond_lengths_ang": {"C": [1.78, 1.78, 1.78], "surface Al": [2.61, 2.64, 2.64]}, "height_over_the_clean_face's_outermost_heavy_atom_ang": 2.1, "binding_energy_eV": {"r²SCAN": 854.96, "RPBE": 854.88, "PBEsol": 854.87}, "shifts": [{"from": "free Ni(CO)4's Ni bonded to 4 C", "eV": {"r²SCAN": -2.79, "RPBE": -2.8, "PBEsol": -2.8}, "initial-state_part_in_r²SCAN_eV": -0.24, "final-state_part_in_r²SCAN_eV": -2.55}], "in_r²SCAN": {"bader_charge_without_and_with_the_hole_e": [-0.23, 0.14], "species'_gain_of_bader_electrons_with_the_hole": 0.53, "correction_for_the_hole's_images_already_included_eV": 0.0}}, {"line": "C 1s", "atom": "C2", "which_is": "C in CO, bonded to O, and to Al of the surface", "atoms_like_it_with_itself": 1, "bond_lengths_ang": {"O": [1.15], "surface Al": [2.01]}, "height_over_the_clean_face's_outermost_heavy_atom_ang": 2.0, "binding_energy_eV": {"r²SCAN": 285.75, "RPBE": 285.55, "PBEsol": 285.77}, "shifts": [{"from": "free Ni(CO)4's C bonded to O and Ni", "eV": {"r²SCAN": -4.2, "RPBE": -4.16, "PBEsol": -4.14}, "initial-state_part_in_r²SCAN_eV": -0.21, "final-state_part_in_r²SCAN_eV": -3.99}], "in_r²SCAN": {"bader_charge_without_and_with_the_hole_e": [0.6, -0.06], "species'_gain_of_bader_electrons_with_the_hole": 1.11, "correction_for_the_hole's_images_already_included_eV": 0.0}}, {"line": "O 1s", "atom": "O3", "which_is": "O in CO, bonded to C", "atoms_like_it_with_itself": 1, "bond_lengths_ang": {"C": [1.15]}, "height_over_the_clean_face's_outermost_heavy_atom_ang": 3.1, "binding_energy_eV": {"r²SCAN": 532.54, "RPBE": 532.45, "PBEsol": 532.53}, "shifts": [{"from": "free Ni(CO)4's O bonded to C", "eV": {"r²SCAN": -3.68, "RPBE": -3.66, "PBEsol": -3.69}, "initial-state_part_in_r²SCAN_eV": -0.12, "final-state_part_in_r²SCAN_eV": -3.56}], "in_r²SCAN": {"bader_charge_without_and_with_the_hole_e": [-1.11, -0.73], "species'_gain_of_bader_electrons_with_the_hole": 1.14, "correction_for_the_hole's_images_already_included_eV": 0.0}}, {"line": "C 1s", "atom": "C4", "which_is": "C in C3NiO3, bonded to O and Ni", "atoms_like_it_with_itself": 3, "bond_lengths_ang": {"O": [1.15], "Ni": [1.78]}, "height_over_the_clean_face's_outermost_heavy_atom_ang": 2.8, "binding_energy_eV": {"r²SCAN": 286.49, "RPBE": 286.28, "PBEsol": 286.5}, "shifts": [{"from": "free Ni(CO)4's C bonded to O and Ni", "eV": {"r²SCAN": -3.46, "RPBE": -3.43, "PBEsol": -3.41}, "initial-state_part_in_r²SCAN_eV": -0.12, "final-state_part_in_r²SCAN_eV": -3.34}], "in_r²SCAN": {"bader_charge_without_and_with_the_hole_e": [0.89, 0.21], "species'_gain_of_bader_electrons_with_the_hole": 0.92, "correction_for_the_hole's_images_already_included_eV": 0.0}}, {"line": "O 1s", "atom": "O5", "which_is": "O in C3NiO3, bonded to C", "atoms_like_it_with_itself": 3, "bond_lengths_ang": {"C": [1.15]}, "height_over_the_clean_face's_outermost_heavy_atom_ang": 3.4, "binding_energy_eV": {"r²SCAN": 532.95, "RPBE": 532.85, "PBEsol": 532.96}, "shifts": [{"from": "free Ni(CO)4's O bonded to C", "eV": {"r²SCAN": -3.27, "RPBE": -3.26, "PBEsol": -3.26}, "initial-state_part_in_r²SCAN_eV": -0.35, "final-state_part_in_r²SCAN_eV": -2.92}], "in_r²SCAN": {"bader_charge_without_and_with_the_hole_e": [-1.15, -0.74], "species'_gain_of_bader_electrons_with_the_hole": 0.84, "correction_for_the_hole's_images_already_included_eV": -0.01}}, {"line": "Al 2p3/2", "atom": "Al6", "which_is": "surface Al bonded to 9 Al, and to C of the species", "atoms_like_it_with_itself": 1, "bond_lengths_ang": {"Al": "2.81 to 2.86", "species C": [2.01]}, "height_over_the_clean_face's_outermost_heavy_atom_ang": 0.0, "binding_energy_eV": {"r²SCAN": 72.88, "RPBE": 72.88, "PBEsol": 72.87}, "shifts": [{"from": "the substrate's own line", "eV": {"r²SCAN": 0.23, "RPBE": 0.24, "PBEsol": 0.23}, "initial-state_part_in_r²SCAN_eV": 0.12, "final-state_part_in_r²SCAN_eV": 0.11}], "in_r²SCAN": {"bader_charge_without_and_with_the_hole_e": [0.57, -0.77], "correction_for_the_hole's_images_already_included_eV": 0.0}}, {"line": "Al 2p3/2", "atom": "Al7", "which_is": "surface Al bonded to 9 Al, and to Ni of the species", "atoms_like_it_with_itself": 3, "bond_lengths_ang": {"Al": "2.82 to 2.89", "species Ni": [2.64]}, "height_over_the_clean_face's_outermost_heavy_atom_ang": 0.1, "binding_energy_eV": {"r²SCAN": 72.81, "RPBE": 72.84, "PBEsol": 72.85}, "shifts": [{"from": "the substrate's own line", "eV": {"r²SCAN": 0.16, "RPBE": 0.2, "PBEsol": 0.21}, "initial-state_part_in_r²SCAN_eV": 0.19, "final-state_part_in_r²SCAN_eV": -0.03}], "in_r²SCAN": {"bader_charge_without_and_with_the_hole_e": [0.33, -1.14], "correction_for_the_hole's_images_already_included_eV": 0.0}}], "agreement_of_the_functionals": {"shifts_whose_sign_they_agree_on": 7, "shifts_whose_sign_they_disagree_on": 0, "their_mean_span": "0.03 eV, or 1% of the shifts' mean size"}, "clean_face's_top_atoms'_binding_energies_in_r²SCAN_eV": ["Al bonded to 9 Al, 0.0 Å deep: 72.58", "Al bonded to 12 Al, 2.3 Å deep: 72.63"], "structure": {"about": "In Å, with z along the outward normal. The atoms with lines are numbered, and the rest of the species and the slab's nearest atoms follow.", "cell_ang": [[11.281, 0.0, 0.0], [-5.641, 9.77, 0.0], [0.0, 0.0, 21.0]], "atoms": ["Ni1 0.00 0.00 0.00", "C2 3.22 -1.86 -0.13", "O3 3.39 -1.96 1.00", "C4 -0.01 -1.66 0.67", "O5 -2.29 1.32 1.25", "Al6 2.87 -1.66 -2.10", "Al7 0.02 -1.65 -2.06", "C 1.43 0.83 0.67", "O 2.28 1.33 1.26", "C -1.43 0.83 0.67", "O -0.02 -2.64 1.26", "Al -1.40 0.81 -2.06", "Al 1.44 0.81 -2.06", "Al 4.27 -4.10 -2.17", "Al 5.68 -1.65 -2.17", "Al 4.26 0.80 -2.16", "Al -1.39 -4.09 -2.14", "Al 1.44 -4.09 -2.16", "Al -2.81 -1.66 -2.17", "Al 1.43 -0.83 -4.40", "Al 2.84 -3.26 -4.46", "Al 4.24 -0.83 -4.46", "Al -1.37 -0.82 -4.40", "Al 0.03 -3.26 -4.46"]}, "run_times": ["the ground state of a slab in VASP, in PBEsol and then RPBE and then r²SCAN (73 atoms): 600 s on 16 vCPUs (AMD EPYC).", "a core hole of a slab in VASP, in PBEsol and then RPBE and then r²SCAN, 7 runs (73 atoms): 452 to 1,028 s each on 16 vCPUs (AMD EPYC, Intel Xeon)."]}